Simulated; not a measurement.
{"formula": "CaGeN2", "space_group": "I-42d", "property": "Seebeck coefficient against doping and temperature", "of": {"carriers": "holes"}, "method": {"name": "Boltzmann equation at a constant relaxation time, on r²SCAN's bands with spin–orbit coupling", "program": "The DFT code and BoltzTraP2 26.3.1"}, "notes": ["BoltzTraP2 interpolated the bands from 85 k-points that symmetry leaves distinct, and misses further points near the edges by about 1 meV.", "Each mass is that of one parabolic band with as many holes and the same conductivity or Seebeck coefficient.", "The values without an axis are for grains of all orientations side by side.", "While one sign of carrier conducts, the coefficient depends on how the relaxation time changes with energy, and not on its length. The second set of values has scattering in proportion to the density of states, which in doped crystals missed measurements by more, nearly always falling short, and sometimes had the wrong sign.", "Doping only moves the Fermi level in the static crystal's bands, which is crude at 10²¹ per cm³. Phonon drag and polarons are left out, and whether the crystal can be so doped or so heated isn't calculated.", "The remaining notes are on the crystal's structure and ground state.", "A real form can lie above another if it is made at high pressure or temperature. DFT can also misrank two forms, as r²SCAN puts rutile above anatase, and hcp Co above bcc.", "The gap in r²SCAN is typically 20 to 30% too narrow, by our tests."], "caution": "Some of these results are doubtful; see the notes after them.", "values": {"net_doping_per_cm3": [1e+18, 1e+19, 1e+20, 1e+21], "seebeck_coefficient_microvolt_per_K": {"300 K": [508, 312, 136, 51], "600 K": [615, 417, 230, 111], "900 K": [699, 501, 310, 160]}, "seebeck_coefficient_with_scattering_by_density_of_states_microvolt_per_K": {"300 K": [449, 255, 86, -7], "600 K": [540, 343, 154, 13], "900 K": [601, 404, 210, 48]}, "seebeck_coefficient_by_axis_microvolt_per_K": {"a": {"300 K": [520, 325, 149, 65], "600 K": [640, 443, 256, 135], "900 K": [732, 534, 342, 187]}, "c": {"300 K": [502, 306, 129, 38], "600 K": [599, 402, 213, 87], "900 K": [673, 475, 283, 132]}}, "conductivity_over_relaxation_time_1e18_per_ohm_m_s": {"300 K": [0.029, 0.28, 2.6, 17], "600 K": [0.023, 0.23, 2.2, 16], "900 K": [0.018, 0.18, 1.8, 14]}, "conductivity_over_relaxation_time_by_axis_1e18_per_ohm_m_s": {"a": {"300 K": [0.014, 0.14, 1.4, 12], "600 K": [0.013, 0.13, 1.3, 12], "900 K": [0.012, 0.12, 1.2, 11]}, "c": {"300 K": [0.058, 0.57, 5.0, 26], "600 K": [0.043, 0.43, 3.9, 24], "900 K": [0.031, 0.31, 2.9, 20]}}, "fermi_level_below_the_valence_band_top_eV": {"300 K": [-0.09, -0.03, 0.05, 0.23], "600 K": [-0.24, -0.12, 0.01, 0.2], "900 K": [-0.43, -0.25, -0.06, 0.16]}, "conductivity_mass_in_electron_masses": {"300 K": [0.98, 0.99, 1.1, 1.7], "600 K": [1.2, 1.2, 1.3, 1.8], "900 K": [1.5, 1.5, 1.6, 2.0]}, "seebeck_mass_in_electron_masses": {"300 K": [1.1, 1.1, 1.1, 1.7], "600 K": [1.3, 1.3, 1.3, 2.0], "900 K": [1.6, 1.6, 1.7, 2.2]}, "highest_power_factor_over_relaxation_time_1e10_W_per_m_K2_s": {"300 K": 4.8, "600 K": 19, "900 K": 36}, "doping_at_that_power_factor_per_cm3": {"300 K": 9e+19, "600 K": 1e+21, "900 K": 1e+21}, "seebeck_coefficient_at_that_power_factor_microvolt_per_K": {"300 K": 144, "600 K": 111, "900 K": 160}, "gap_of_these_bands_eV": 3.35}, "structure": {"cell": {"a": 5.419, "c": 7.157}, "sites": [["Ca", "4a", 0, 0, 0], ["Ge", "4b", 0, 0, 0.5], ["N", "8d", 0.3295, 0.25, 0.125]], "relaxed_in": "r²SCAN", "starting_structure": "a calculated one from the Materials Project"}, "ground_state": {"method": "r²SCAN", "program": "dft", "energy_above_hull_meV_per_atom": 7, "magnetic_order": "none"}, "notes_on_the_results": {"notes": ["The bands have a gap of 3.35 eV, against a gap of 3.35 eV without spin–orbit coupling.", "Within 0.3 eV of their top, the valence bands have maxima at Γ (one valley).", "The highest power factor is sought among the dopings of 10¹⁷ to 10²¹ per cm³ that give the coefficient the carriers' own sign, and leave the Fermi level within 0.5 eV of the gap. At 600 and 900 K it is still rising at one of those limits.", "The remaining notes are on the crystal's structure and ground state.", "The crystal lies 7 meV per atom above another structure of this formula, one from our own calculations in space group Pca2_1."], "on_the_method": {"known_error": "In our only tests with gaps over 1 eV in r²SCAN, on three oxides and TiCoSb, whose gaps reach 2.2 eV, it fell short of all 14 measured coefficients, typically by a third."}}, "run_times": {"this_property": ["r²SCAN+SOC single point with band energies, 2 runs (8 atoms, 5×5×5 k-mesh): 11 s (bands at 40 k-points) and 11 s (bands at 49 k-points) on 16 vCPUs (AMD EPYC).", "r²SCAN+SOC single point with band energies (8 atoms, 5×5×5 k-mesh, bands at 20 k-points): 22 s on 4 vCPUs (AMD EPYC).", "BoltzTraP2, band interpolation and Boltzmann transport (8 atoms, 14 bands, 85 irreducible k-points): 16 s on 4 vCPUs (Intel Xeon).", "BoltzTraP2, band interpolation and search for valleys (8 atoms, 14 bands, 85 irreducible k-points): 4 s on 4 vCPUs (Intel Xeon).", "Together these used 8.7 vCPU-minutes."]}}